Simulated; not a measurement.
{"formula": "Zn2InSbO6", "space_group": "R3", "property": "Mössbauer parameters", "of": {"nucleus": "121Sb"}, "method": {"name": "r²SCAN", "program": "dft", "known_error": "In our tests its isomer shifts missed 16 measured ones by 0.5 mm/s on average, and its quadrupole couplings missed 83 measured ones of various elements, three of them Sb's, by 10% in the median."}, "notes": ["The parameters are for atoms at rest. Velocities are for the γ ray of 37.13 keV. The coupling is eQVzz, for the ground level's tabulated quadrupole moment Q of −543 mb (Stone, IAEA, INDC(NDS)-0833, 2021).", "The isomer shift is against InSb, from the density at the nucleus by a straight line that is fitted to the measured shifts of 16 sites. In our tests that line put InSb itself at +0.47 mm/s, and not at zero. How well it ranks similar crystals hasn't been tested.", "Spin–orbit coupling is left out, which can move the gradients at and beside In and Sb. In our tests it moved some heavy elements' by next to nothing, and Bi's in Bi₂Se₃ by over half.", "The remaining notes are on the crystal's structure and ground state.", "The gap of an oxide of Zn, Cd, In or tetravalent Sn in r²SCAN is often half the real one."], "values": {"sites": {"Sb": {"isomer_shift_mm_per_s": 7.88, "quadrupole_coupling_mm_per_s": -0.24, "Vzz_1e21_V_per_m2": 0.56, "asymmetry": 0, "Vzz_axis": "along c"}}}, "structure": {"cell": {"a": 5.281, "c": 14.074}, "sites": [["Zn", "3a", 0, 0, 0], ["Zn", "3a", 0, 0, 0.4951], ["In", "3a", 0, 0, 0.218], ["Sb", "3a", 0, 0, 0.7113], ["O", "9b", 0.0022, 0.7089, 0.6197], ["O", "9b", 0.0271, 0.339, 0.7808]], "relaxed_in": "r²SCAN", "starting_structure": "a calculated one, made by putting other elements into a structure from the Materials Project or the Crystallography Open Database and relaxing it with the learned potential PET-OMat"}, "ground_state": {"method": "r²SCAN", "program": "dft", "energy_above_hull_meV_per_atom": 13, "magnetic_order": "none"}, "notes_on_the_results": {"notes": ["By Löwdin's projections, Sb's valence shell holds 1.00 s and 1.80 p electrons, of which the p orbital along the axis of Vzz holds 0.60 electrons, and the two across it 0.60 each on average. These counts move charge from anions to cations, so they compare only between sites with like neighbours, and to about 0.03 electron. In our tests an imbalance of under 0.2 electron followed the gradient poorly. In a few test crystals an s electron was worth about −19 mm/s of shift, and a p electron +1."]}, "run_times": {"this_property": ["r²SCAN single point with electric field gradients (10 atoms, 7×7×7 k-mesh): 17 s on 4 vCPUs (AMD EPYC).", "r²SCAN single point (10 atoms, 7×7×7 k-mesh): 20 s on 4 vCPUs (AMD EPYC).", "Together these used 2.5 vCPU-minutes."]}}